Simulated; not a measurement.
{"formula": "Zr5Rh6In", "space_group": "Immm", "property": "relaxed structure and formation energy", "method": {"name": "r²SCAN", "program": "dft", "known_error": "On alloys and other crystals with few anions or none in our tests, it missed measured formation enthalpies by 0.05 eV per atom and volumes by 1.5% on average. Its competing phases and elements may have used any of our builds. Put on one zero, their energies agreed within 0.13 meV per atom in nine of ten, but about one magnetic run in fifty ended in another state."}, "notes": ["The hull is built from a list of measured and predicted phases of these elements, in the same method. Most of those were relaxed by a learned potential and then loosely by DFT, which in a few left the potential's cell as it was.", "In our tests the cohesive energies of 22 transition metals missed by 0.4 eV per atom on average, and a compound carries its elements' errors in proportion.", "The states at the Fermi level are averaged over about 0.1 eV.", "A label such as Zr1 counts that element's sites, in the structure's order.", "The formation energy is relative to ω-Zr (lower in r²SCAN than its usual form), fcc Rh and tetragonal In.", "Our list of phases has no other structure of this formula, so none was compared."], "values": {"formation_energy_eV_per_atom": -0.805, "energy_above_hull_meV_per_atom": 59, "cohesive_energy_eV_per_atom": 6.1, "band_gap_eV": 0.0, "states_at_fermi_level_per_eV_per_atom": 0.67, "unenhanced_sommerfeld_coefficient_mJ_per_K2_per_mol_of_atoms": 1.58, "density_g_per_cm3": 9.39, "volume_Å3_per_atom": 17.52, "magnetic_order": "none", "dimensions_of_bonding": 3, "is_polar": false, "nearest_neighbours_Å": {"Zr–Rh": 2.77, "Rh–In": 2.87}, "neighbours": {"Zr1": "8 Rh (4 at 2.78 and 4 at 2.94 Å), 2 In at 3.14 Å and 4 Zr at 3.33 Å", "Zr2": "8 Rh (2 at 2.81, 2 at 2.82 and 4 at 2.84 Å), 4 Zr (2 at 3.14 and 2 at 3.43 Å) and 2 In at 3.27 Å", "Zr3": "8 Rh (2 at 2.77, 2 at 2.79 and 4 at 2.82 Å) and 6 Zr (2 at 3.14, 2 at 3.33 and 2 at 3.43 Å)", "Rh1": "6 Zr (2 at 2.78, 2 at 2.79 and 2 at 2.81 Å), 2 In at 2.87 Å and 2 Rh at 2.98 and 3.29 Å", "Rh2": "7 Zr at 2.77 to 2.94 Å, 1 In at 2.96 Å and 4 Rh (1 at 3.11 and 3 at 3.17 Å)", "In": "8 Rh (4 at 2.87 and 4 at 2.96 Å) and 6 Zr (2 at 3.14 and 4 at 3.27 Å)"}, "lowest_mixture_of_other_formulas": [{"formula": "ZrRh", "space_group": "Pnma", "share_of_atoms": 0.667, "formation_energy_eV_per_atom": -0.871, "structure_is_from": "the Materials Project"}, {"formula": "Rh2ZrIn", "space_group": "I4/mmm", "share_of_atoms": 0.333, "formation_energy_eV_per_atom": -0.85, "structure_is_from": "OQMD"}], "energy_above_that_mixture_meV_per_atom": 59}, "structure": {"cell": {"a": 4.698, "b": 6.276, "c": 14.261}, "sites": [["Zr", "2a", 0, 0, 0], ["Zr", "4i", 0, 0, 0.3402], ["Zr", "4j", 0.5, 0, 0.1653], ["Rh", "4h", 0, 0.2625, 0.5], ["Rh", "8l", 0, 0.2477, 0.1753], ["In", "2d", 0.5, 0, 0.5]], "relaxed_in": "r²SCAN", "before_relaxation": {"source": "a calculated one from the Alexandria database", "space_group": "C2/m", "cell": {"a": 15.003, "b": 6.344, "c": 4.725, "beta": 107.61}, "sites": [["Zr", "2a", 0, 0, 0], ["Zr", "4i", 0.166, 0, 0.6676], ["Zr", "4i", 0.3396, 0, 0.3376], ["Rh", "4h", 0, 0.2377, 0.5], ["Rh", "8j", 0.1735, 0.2472, 0.1761], ["In", "2b", 0, 0.5, 0]]}}, "notes_on_the_results": {"notes": ["DFT reaches this structure both by itself and after a learned potential has taken the relaxation's first steps. No distortion of lower symmetry was looked for, except any that an order of spins or orbitals brings, so the crystal may be unstable against one.", "The crystal's relaxation began in space group C2/m with 12 atoms in the primitive cell, and ended within 0.03 Å of the higher symmetry of space group Immm.", "No lower state came from starting with parallel or opposed spins."]}, "run_times": {"relaxation_and_ground_state": ["The learned potential PET-MAD, first guess at the structure, which DFT may not use (12 atoms): 13 s on 4 vCPUs (AMD EPYC).", "r²SCAN single point, 3 runs (12 atoms): from 9 s (160 k-points, light settings) to 13 s (48 k-points, spin-polarised) on 4 vCPUs (AMD EPYC), summing to 34 s.", "r²SCAN single point, 8 runs (spin-polarised, light settings): from 11 s (12 atoms, 160 k-points) to 25 s (24 atoms, 80 k-points) on 16 vCPUs, summing to 2.2 min.", "r²SCAN relaxation, 4 runs (12 atoms): from 7 s (75 k-points, 4 steps) to 32 s (192 k-points, 14 steps) on 16 vCPUs (AMD EPYC), summing to 75 s.", "r²SCAN single point with band energies (12 atoms, 224 k-points, bands at 338 k-points): 24 s on 16 vCPUs (AMD EPYC).", "Together these used 65 vCPU-minutes."]}}